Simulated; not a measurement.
{"formula": "BaSn(AsO4)2", "space_group": "C2/m", "property": "electric field gradients and quadrupole couplings", "method": {"name": "r²SCAN", "program": "dft", "known_error": "In our tests on 74 crystals, 83 quadrupole couplings of various elements lay typically 10% from the measured ones, and within 25% four times in five, though small ones can be far off."}, "notes": ["The gradients are for atoms at rest. Vzz is the tensor's principal value of largest size. A coupling is the size of eQVzz/h, for the isotope's tabulated quadrupole moment Q (Stone, IAEA, INDC(NDS)-0833, 2021). A site's number counts its element's sites in the structure's order.", "Spin–orbit coupling is left out, which can move the gradients at and beside Sn. In our tests it moved some heavy elements' by next to nothing, and Bi's in Bi₂Se₃ by over half.", "The remaining notes are on the crystal's structure and ground state.", "The gap in r²SCAN is typically 20 to 30% too narrow, by our tests."], "structure": {"cell": {"a": 8.316, "b": 5.51, "c": 7.994, "beta": 94.67}, "sites": [["Ba", "2a", 0, 0, 0], ["Sn", "2c", 0, 0, 0.5], ["As", "4i", 0.3735, 0, 0.7067], ["O", "4i", 0.2425, 0, 0.5352], ["O", "4i", 0.3092, 0, 0.8977], ["O", "8j", 0.0078, 0.249, 0.3077]], "relaxed_in": "r²SCAN", "starting_structure": "a calculated one, made by putting other elements into a structure from the Materials Project or the Crystallography Open Database and relaxing it with the learned potential PET-OMat"}, "values": {"sites": {"Ba": {"Vzz_1e21_V_per_m2": -14.8, "asymmetry": 0.02, "isotope": "137Ba", "quadrupole_coupling_size_MHz": 84.6, "highest_NQR_line_MHz": 42.3}, "Sn": {"Vzz_1e21_V_per_m2": -4.69, "asymmetry": 0.11}, "As": {"Vzz_1e21_V_per_m2": -7.19, "asymmetry": 0.05, "Vzz_axis": "towards a neighbouring O", "isotope": "75As", "quadrupole_coupling_size_MHz": 54.1, "highest_NQR_line_MHz": 27.1}, "O1": {"Vzz_1e21_V_per_m2": 14.4, "asymmetry": 0.55, "isotope": "17O", "quadrupole_coupling_size_MHz": 8.93, "highest_NQR_line_MHz": 2.54}, "O2": {"Vzz_1e21_V_per_m2": 13.6, "asymmetry": 0.04, "isotope": "17O", "quadrupole_coupling_size_MHz": 8.43, "highest_NQR_line_MHz": 2.53}, "O3": {"Vzz_1e21_V_per_m2": 12.7, "asymmetry": 0.46, "isotope": "17O", "quadrupole_coupling_size_MHz": 7.87, "highest_NQR_line_MHz": 2.27}}}, "ground_state": {"method": "r²SCAN", "program": "dft", "energy_above_hull_meV_per_atom": 0, "magnetic_order": "none"}, "notes_on_the_results": {"notes": ["By Löwdin's projections, As's p orbital along the axis of Vzz holds 0.65 electrons, and the two across it 0.66 each on average. These counts move charge from anions to cations, so they compare only between sites with like neighbours, and to about 0.03 electron. In our tests an imbalance of under 0.2 electron followed the gradient poorly."]}, "run_times": {"this_property": ["r²SCAN single point with electric field gradients (12 atoms, 240 k-points): 18 s on 4 vCPUs (AMD EPYC).", "r²SCAN single point (12 atoms, 240 k-points): 22 s on 4 vCPUs (AMD EPYC).", "Together these used 2.7 vCPU-minutes."]}}